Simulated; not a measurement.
{"title": "A matched pair for the selective deposition of HfO₂: HfCl₄, with CF₃COOH as the inhibitor, on W(110) and on Si₃N₄", "precursor": "HfCl₄ [hafnium tetrachloride]", "inhibitor": "CF₃COOH [trifluoroacetic acid]", "co-reactant": "H₂O [water]", "series": ["Selective deposition: each precursor, after CF₃COOH [trifluoroacetic acid], on two surfaces. The first is bare W(110), and the second is amorphous Si₃N₄ with 4.3 NH₂ and 4.3 NH per nm²", "Selective deposition: HfCl₄ [hafnium tetrachloride], after each inhibitor, on two surfaces. The first is bare W(110), and the second is amorphous Si₃N₄ with 4.3 NH₂ and 4.3 NH per nm²"], "method": "Plane-wave PAW DFT, on periodic slabs. Learned potentials quenched any glass and proposed the poses and paths, and r²SCAN+rVV10 refined the lowest, so it gives the structures, bond lengths and charges. The other functionals' energies are single points on those structures, with hybrids only where the slab has a gap. A lower pose or path may exist, and only a few sorts of first reaction were searched. On a layer those were up to three sorts at what is left of the surface, and one attack on the inhibitor.", "known_errors": "Such calculations failed our test of whether they predict a measured selectivity. A kinetic rule, which we fixed beforehand, turned their energies into a call of growth on one surface, on the other, or with no selectivity. It was right for 22 of 50 published cases (44%), where always saying “no selectivity” is right for 25. Of the 25 selective cases it got 6 and had 3 backwards, and it called 9 of the other 25 selective. Where all the functionals agreed it was right for 19 of 38. On 24 further cases it got 11, as does that same guess. This tests the slabs, the energies and that rule together, and says nothing of any one energy's accuracy. The simpler comparisons of rates that are given here weren't tested themselves, and neither they nor the methods' agreement should be read as a forecast of whether or where a film grows. Each surface is one small, ideal patch, which is taken to stay as it is. A rate is that of the most reactive site that was found, however scarce, so a face with few such sites can seem as reactive as one with many. Steps, grain boundaries, dirt, later reactions, the precursor's decomposition in the gas and the growth of nuclei are left out, so a ratio of first steps' rates isn't a film's selectivity. This method's transition states missed our check against measurements: r²SCAN+rVV10 put 18 of 19, mostly of small molecules on silicon and metals, lower against the gas than experiments do, and was off by 0.38 eV on average (76% of their mean size, or 3.7 decades in a rate at 250 °C), and rev-vdW-DF2 by 0.30 eV (59%). A second check judged r²SCAN+rVV10's mean errors by pass marks that we fixed beforehand. Its measurements are mostly of small molecules, and its desorptions mostly of weakly bound ones, near 200 K. The 55 free-energy barriers to desorption from metals were 22% off, mostly too high, which passes, but is no better than guessing one value for all (rev-vdW-DF2 was 30% off, mostly too low, and misses). Without Au and Ag r²SCAN+rVV10's error is 32%, which would miss. The 31 on bare oxides and graphite were 18% off, which passes (rev-vdW-DF2 was 29% off, and misses). The 20 prefactors of desorption were 1.5 decades off, mostly too high, which only just passes, but is no better than guessing one value for all. The 16 free-energy barriers to a first reaction on metals were 26% off, mostly too low, which misses (rev-vdW-DF2 was 26% off, mostly too low, and misses). The 14 free-energy barriers to a layer's decomposition on metals were 51% off, mostly too high, which misses, and is no better than guessing one value for all (rev-vdW-DF2 was 50% off, and misses). The worst was four times too high, in a perfect layer that left its fragments no free site, and 3 more layers gave no value. The 10 chances that a precursor reacts at a collision were 4.2 decades off, too high in 8, which misses, and is no better than guessing one value for all (rev-vdW-DF2 was 4.0 decades off, too high in 8, and misses). About half of those references are our estimates from the dose that saturates a face, whereas the calculation is for its best site. The 12 chances that H₂ or CH₄ reacts at a collision with a metal were 1.6 decades off, too high in 12, which passes (rev-vdW-DF2 was 1.0 decades off, too high in 10, and passes). The 43 full layers' densities were 27% off, which misses. On metals the outcome was right for 42 of 43 molecules that react on heating, and 18 of 27 that leave whole, which misses. Another 5 of its slowest cases hadn't ended. No rate was checked for a precursor of Mo, Ru or Hf, on a native oxide, or for any precursor on a layer. The Si₃N₄ slab isn't in its lowest form. The values here count from the slab as it was prepared, unless they say otherwise.", "definitions": "Energies are electronic ones, in eV, with no zero-point term. A binding energy, a top and a reaction energy count from the surface and the molecule apart, and are negative where they lie lower. A reaction's top is its highest saddle, or what stands in for one, and its products may lie higher still. Its barrier is that top above the whole molecule's bound state, as it's given. No barrier was searched between that state and the gas or a path's start, so the desorption barrier is taken as the binding's size. A reaction's values are those of the site where its path was followed, and its product may lie lower at another. A table of the fastest reaction's rates takes each method's own fastest at each temperature. But on a layer each reaction's way in from the gas was followed too, and gives the top where it's the harder step. A layer's loss counts from the intact layer, with any co-reactant apart. It's that of one of the better-held molecules, so a weaker one may go sooner, and the last ones later. A method that has no value for it is given r²SCAN+rVV10's in the fates. Those and the uptakes are a freshly dosed layer's, before any co-reactant. A star marks what is bound to the surface, and ·H a molecule or ligand that has taken up a hydrogen.", "rates": {"about": "Rates are by transition-state theory, from each named method's energies on r²SCAN+rVV10's structures, with a value for each temperature. The spread is the range of the methods' logarithms. rev-vdW-DF2 and optB88-vdW are close kin, so their agreement shows little. Gases are ideal, with their translation, rigid rotation, symmetry number and spin. Calculated vibrations are r²SCAN+rVV10's harmonic ones, of the whole molecule and of the surface's light atoms that it engages. A small imaginary one counts as real, and any under 50 cm⁻¹ is raised to that. Vibrations from the clean face are r²SCAN+rVV10's harmonic ones for the same sort of state without the inhibitor, so they leave out any entropy that crowding takes. Estimated vibrations come from a rule of ours, which turns a gas's rigid motions into soft vibrations and is fitted to calculated ones, so their prefactors are only typical ones. On 919 calculated states, most of them outside that fit, it misses the free energy's thermal part by 12% on average (about 13-fold in a rate at 280 °C), and by far more with bulky ligands, so it's shifted to match a like calculated state where there is one. Every site is taken to cover 0.2 nm², to match the calculated one, to ignore its neighbours and to trap each molecule that strikes it while it's empty. Desorption follows from that by detailed balance. “At once” marks a constant over kT/h, about 10¹³ s⁻¹, where this theory fails and no spread is given. A reaction's rate is how fast an unreacted site is converted for good, if that were its only reaction. A product can fall back until its by-product leaves, or until a further step uses it up, which is assumed to take a second. Only the time that a site spends unreacted is counted, so a rate can exceed that step's. A reaction with no barrier, whose product lies below the bound molecule, is taken straight from the gas, with no wait as that molecule, so its rate is an upper limit. A layer's group that leaves as a molecule counts as lost only once it's in the gas. An H atom that splits off an arriving molecule on a metal is assumed not to return. The rate includes the wait for a molecule, so it can't exceed the collisions, and methods that all reach that limit may still differ on the barrier. Tunnelling, other conformers and a weakly bound molecule's free gliding are left out, so the spread isn't the whole error. These are single steps on an ideal face, and not rates of growth.", "celsius": [150, 250, 350], "pressures_Pa": {"precursor": 10, "inhibitor": 100, "co-reactant": 100}}, "surfaces": {"W(110)": {"is": "bare W(110)", "work_function_eV": {"r²SCAN+rVV10": 4.99}}, "Si₃N₄": {"is": "amorphous Si₃N₄ with 4.3 NH₂ and 4.3 NH per nm²", "note": "This is one patch of 1.2 nm² of one glass, whose sites differ from each other and from other patches'. Its top has tetrahedra that share an edge, which may be unusually reactive.", "slab's_band_edges_from_the_vacuum_eV": {"r²SCAN+rVV10": {"highest_filled": -4.53, "lowest_empty": -0.76}, "HSE06-D3(BJ)": {"highest_filled": -5.15, "lowest_empty": -0.75}}}}, "precursor_on_the_clean_surfaces": {"W(110)": {"cell": "1.13 nm², 64 atoms before the gas, 3×3 k-points and 510 eV", "whole_molecule": {"held_by": "4 bonds between its Hf and the face's W and 3 bonds between its Cl and the face's W", "shortest_distances_Å": {"its Hf to the face's W": 2.76, "its Cl to the face's W": 2.51}, "its_most_stretched_bond": "Hf–Cl, by 10%", "bader_charge_of_the_bound_molecule_e": -0.65, "binding_energy_eV": {"r²SCAN+rVV10": -3.09, "rev-vdW-DF2": -2.74, "optB88-vdW": -2.7, "spread": "0.39 eV (13%)"}, "vibrations": "calculated", "desorption": {"log10_prefactor_per_second_at_250_C": 17.4, "log10_rate_constant_per_second": {"r²SCAN+rVV10": [-18.1, -11.3, -6.7], "rev-vdW-DF2": [-14.0, -8.0, -3.9], "optB88-vdW": [-13.5, -7.6, -3.6], "spread": [4.6, 3.7, 3.1]}}}, "fastest_reaction_by_r²SCAN+rVV10_at_250_C": {"equation": "HfCl₄ → HfCl₃* + Cl*", "doubts": ["Some of these results are doubtful; see the notes after them."], "sort": "scission of its Hf–Cl bond", "lengths_at_its_top_Å": {"Hf–Cl, parting": 3.27}, "bader_charge_of_the_gas's_atoms_at_its_end_e": -1.16, "reaction_energy_eV": {"rev-vdW-DF2": -2.66, "optB88-vdW": -2.48}, "vibrations": "calculated", "log10_prefactor_per_second_at_250_C": 12.2, "notes_on_the_results": {"doubts": ["By r²SCAN+rVV10 at 250 °C its product mostly falls back, so its rate rests on the assumed further step, and would be higher if that is quicker, as when its parts move apart on the metal or one of them desorbs."]}}}, "Si₃N₄": {"cell": "1.16 nm², 105 atoms before the gas, 1×1 k-points and 510 eV", "whole_molecule": {"held_by": "2 bonds between its Hf and the face's N and 1 hydrogen bond between its Cl and the face's H", "shortest_distances_Å": {"its Hf to the face's N": 2.32, "its Cl to the face's H": 2.37}, "its_most_stretched_bond": "Hf–Cl, by 7%", "bader_charge_of_the_bound_molecule_e": -0.2, "binding_energy_eV": {"r²SCAN+rVV10": -2.08, "rev-vdW-DF2": -1.84, "optB88-vdW": -2.03, "HSE06-D3(BJ)": -2.35, "ωB97M-V": -2.29, "spread": "0.51 eV (25%)"}, "vibrations": "calculated", "desorption": {"log10_prefactor_per_second_at_250_C": 17.7, "log10_rate_constant_per_second": {"r²SCAN+rVV10": [-5.6, -1.1, 1.9], "rev-vdW-DF2": [-2.8, 1.1, 3.8], "optB88-vdW": [-5.0, -0.7, 2.3], "HSE06-D3(BJ)": [-8.9, -3.8, -0.3], "ωB97M-V": [-8.2, -3.2, 0.1], "spread": [6.1, 4.9, 4.1]}}}, "fastest_reaction_by_r²SCAN+rVV10_at_250_C": {"equation": "N–H* + HfCl₄ → N–HfCl₃* + HCl", "sort": "exchange of its Cl with the face's N–H", "lengths_at_its_top_Å": {"N–H, parting": 1.52, "Hf–Cl, parting": 4.18, "Hf–N, forming": 2.13}, "reaction_energy_with_the_by_product_in_the_gas_eV": {"r²SCAN+rVV10": -0.81, "rev-vdW-DF2": -0.64, "optB88-vdW": -0.76, "HSE06-D3(BJ)": -1.02, "ωB97M-V": -0.99, "spread": "0.38 eV (47%)"}, "desorption_barrier_of_the_by_product_eV": {"r²SCAN+rVV10": 0.48, "rev-vdW-DF2": 0.44, "optB88-vdW": 0.48, "HSE06-D3(BJ)": 0.49, "ωB97M-V": 0.37, "spread": "0.12 eV (25%)"}, "vibrations": "calculated", "log10_prefactor_per_second_at_250_C": 12.0}}}, "inhibitor_on_the_clean_surfaces": {"W(110)": {"cell": "1.13 nm², 64 atoms before the gas, 3×3 k-points and 570 eV", "whole_molecule": {"held_by": "1 bond between its C and the face's W and 3 bonds between its O and the face's W", "shortest_distances_Å": {"its C to the face's W": 2.2, "its O to the face's W": 2.13}, "its_most_stretched_bond": "C–O, by 20%", "bader_charge_of_the_bound_molecule_e": -1.18, "binding_energy_eV": {"r²SCAN+rVV10": -2.51, "rev-vdW-DF2": -2.15, "optB88-vdW": -2.2, "spread": "0.36 eV (14%)"}, "vibrations": "calculated", "desorption": {"log10_prefactor_per_second_at_250_C": 18.7, "log10_rate_constant_per_second": {"r²SCAN+rVV10": [-10.6, -5.0, -1.2], "rev-vdW-DF2": [-6.4, -1.6, 1.7], "optB88-vdW": [-6.9, -2.0, 1.3], "spread": [4.2, 3.4, 2.9]}}}, "fastest_reaction_by_r²SCAN+rVV10_at_250_C": {"equation": "CF₃COOH → C₂OF₃* + O* + H*, in which further bonds part too", "doubts": ["Some of these results are doubtful; see the notes after them."], "sort": "scission of its O–H bond", "lengths_at_its_top_Å": {"O–H, parting": 1.25}, "bader_charge_of_the_gas's_atoms_at_its_end_e": -3.13, "vibrations": "calculated", "log10_prefactor_per_second_at_250_C": 13.3, "notes_on_the_results": {"doubts": ["Bonds other than its own changed too, and the energies include that.", "Its reaction energy is that of a lower form of the product, to which no way was calculated."]}}}, "Si₃N₄": {"cell": "1.16 nm², 105 atoms before the gas, 1×1 k-points and 570 eV", "whole_molecule": {"held_by": "1 hydrogen bond between its H and the face's N and 2 hydrogen bonds between its O and the face's H", "shortest_distances_Å": {"its H to the face's N": 1.73, "its O to the face's H": 2.28}, "its_most_stretched_bond": "O–H, by 6%", "bader_charge_of_the_bound_molecule_e": -0.11, "binding_energy_eV": {"r²SCAN+rVV10": -0.96, "rev-vdW-DF2": -0.85, "optB88-vdW": -0.99, "HSE06-D3(BJ)": -0.92, "ωB97M-V": -0.92, "spread": "0.14 eV (15%)"}, "vibrations": "calculated", "desorption": {"log10_prefactor_per_second_at_250_C": 17.4, "log10_rate_constant_per_second": {"r²SCAN+rVV10": [6.8, 8.8, 10.2], "rev-vdW-DF2": [8.0, 9.8, 11.0], "optB88-vdW": [6.4, 8.6, 10.0], "HSE06-D3(BJ)": [7.2, 9.2, 10.5], "ωB97M-V": [7.2, 9.2, 10.5], "spread": [1.6, 1.2, 1.0]}}}, "fastest_reaction_by_r²SCAN+rVV10_at_250_C": {"equation": "NH₂* + CF₃COOH → O₂CCF₃* + NH₃", "sort": "condensation of its O–H with the face's N–H group", "lengths_at_its_top_Å": {"O–H, parting": 2.55, "H–N, forming": 1.01, "Si–O, forming": 1.73}, "desorption_barrier_of_the_by_product_eV": {"r²SCAN+rVV10": 0.5, "rev-vdW-DF2": 0.47, "optB88-vdW": 0.53, "HSE06-D3(BJ)": 0.51, "ωB97M-V": 0.49, "spread": "0.06 eV (12%)"}, "vibrations": "calculated", "log10_prefactor_per_second_at_250_C": 12.6}, "other_reactions": [{"equation": "CF₃COOH → C₂O₂F₃* + H*", "notes_on_the_results": {"doubts": ["No barrier was found.", "At 250 °C its product mostly falls back."]}}, {"equation": "CF₃COOH → O₂CCF₃* + H*, opening one of the face's Si–N bonds", "notes_on_the_results": {"doubts": ["At 250 °C its product mostly falls back."]}}]}}, "inhibitor_layers": {"W(110)": {"form": "a layer of C₂OF₃ and O from CF₃COOH, held by C–W and O–W bonds (CF₃COOH → C₂OF₃* + O* + ½ H₂)", "doubts": ["Some of these results are doubtful; see the notes after them."], "molecules_in_the_cell": 5, "molecules_per_nm2": 3.4, "height_Å": 3.8, "bonds_to_the_face_of_its_largest_fragment": {"O–W": {"for_each_molecule": 2.0, "mean_Å": 2.1}, "C–W": {"for_each_molecule": 3.0, "mean_Å": 2.27}}, "share_of_the_face_hidden_from_above": 0.82, "widest_opening_from_above_Å": 2.6, "widest_opening_with_one_missing_Å": 2.7, "energy_of_adding_the_first_eV": {"r²SCAN+rVV10": -4.53, "rev-vdW-DF2": -4.06, "optB88-vdW": -4.12, "spread": "0.47 eV (10%)"}, "loss_by_heat": {"equation": "C₂F₃O* → CF₃* + CO*", "doubts": ["An acid's layer on a metal may also decompose by C–O or C–F scission, which wasn't searched, and so may go far sooner than this.", "Some of these results are doubtful; see the notes after them."], "reaction_energy_eV": {"r²SCAN+rVV10": 1.11, "rev-vdW-DF2": 1.15, "optB88-vdW": 1.1, "spread": "0.05 eV (5%)"}, "vibrations": "calculated and estimated", "log10_rate_of_crossing_its_top_per_molecule_per_second": {"r²SCAN+rVV10": [-9.1, -4.8, -1.9], "rev-vdW-DF2": [-7.9, -3.9, -1.1], "optB88-vdW": [-8.0, -4.0, -1.2], "spread": [1.2, 0.9, 0.8]}, "notes_on_the_results": {"doubts": ["By r²SCAN+rVV10 at 250 °C its product mostly falls back, so its rate of crossing is an upper limit on its decomposing by this path.", "In C₂F₃O* → CF₃* + CO* nothing was followed to the gas. Its products lie where the path ended, which may be far above their lowest places. So the molecule may decompose nearly as fast as it crosses that top."]}}, "loss_by_H₂O": {"equation": "C₂F₃O* + H₂O → C₂HF₃O + OH*", "doubts": ["Some of these results are doubtful; see the notes after them."], "note": "In r²SCAN+rVV10 its top is crossed far faster than this, and the rate is set by the escape of what leaves.", "reaction_energy_with_the_by_product_adsorbed_eV": {"r²SCAN+rVV10": -0.74, "rev-vdW-DF2": -0.54, "optB88-vdW": -0.58, "spread": "0.20 eV (27%)"}, "reaction_energy_with_the_by_product_in_the_gas_eV": {"r²SCAN+rVV10": 0.87, "rev-vdW-DF2": 0.65, "optB88-vdW": 0.63, "spread": "0.24 eV (28%)"}, "the_same_with_the_product_settled_to_a_lower_form_which_the_rates_do_not_use_eV": {"r²SCAN+rVV10": 0.79, "rev-vdW-DF2": 0.54, "optB88-vdW": 0.52, "spread": "0.27 eV (34%)"}, "vibrations": "calculated", "notes_on_the_results": {"doubts": ["The layer is crowded, in that its weakest molecule gains 0.9 eV less than a lone one in r²SCAN+rVV10. Any one molecule's loss can relieve that, so a fast loss may only thin the layer."]}}, "notes_on_the_results": {"doubts": ["A lone molecule's first product reacted further as DFT relaxed it, and the layer is of what it became. In a crowded layer that might not happen."]}}, "Si₃N₄": {"form": "a layer of C₂O₂F₃ from CF₃COOH, held by O–Si bonds, in place of some of the face's NH₂ (CF₃COOH + NH₂* → C₂O₂F₃* + NH₃)", "molecules_in_the_cell": 4, "molecules_per_nm2": 3.4, "height_Å": 3.2, "bonds_to_the_face": {"O–Si": {"for_each_molecule": 1.0, "mean_Å": 1.7}}, "hydrogen_bonds": {"the face's N–H to its O": {"for_each_molecule": 0.8, "mean_Å": 2.25}}, "share_of_the_face_hidden_from_above": 0.69, "widest_opening_from_above_Å": 2.9, "widest_opening_with_one_missing_Å": 5.1, "face's_protons_left_in_the_cell": {"N–H": 7}, "energy_of_adding_the_first_eV": {"r²SCAN+rVV10": -0.97, "rev-vdW-DF2": -0.9, "optB88-vdW": -1.02, "HSE06-D3(BJ)": -0.91, "ωB97M-V": -0.99, "spread": "0.12 eV (12%)"}, "loss_by_heat": {"equation": "C₂F₃O₂* + H* → CHF₃ + CO₂*", "doubts": ["Some of these results are doubtful; see the notes after them."], "reaction_energy_with_the_by_product_in_the_gas_eV": {"r²SCAN+rVV10": 0.17, "rev-vdW-DF2": 0.04, "optB88-vdW": 0.15, "HSE06-D3(BJ)": 0.0, "ωB97M-V": 0.18, "spread": "0.18 eV (106%)"}, "vibrations": "calculated", "log10_rate_per_molecule_per_second": {"r²SCAN+rVV10": [-20.6, -14.0, -9.6], "rev-vdW-DF2": [-18.1, -12.0, -7.9], "optB88-vdW": [-18.0, -11.9, -7.8], "HSE06-D3(BJ)": [-22.2, -15.3, -10.7], "ωB97M-V": [-22.7, -15.8, -11.0], "spread": [4.7, 3.9, 3.2]}, "notes_on_the_results": {"doubts": ["The layer is crowded, in that its weakest molecule gains 0.5 eV less than a lone one in r²SCAN+rVV10. Any one molecule's loss can relieve that, so a fast loss may only thin the layer."]}}, "loss_by_H₂O": {"equation": "C₂F₃O₂* + H₂O → CF₃COOH + OH*", "doubts": ["Some of these results are doubtful; see the notes after them."], "reaction_energy_with_the_by_product_in_the_gas_eV": {"r²SCAN+rVV10": 0.01, "rev-vdW-DF2": -0.06, "optB88-vdW": 0.05, "HSE06-D3(BJ)": -0.04, "ωB97M-V": 0.06, "spread": "0.12 eV"}, "vibrations": "calculated", "notes_on_the_results": {"doubts": ["A stretch of its way has no located saddle, and a higher one may lie there.", "The layer is crowded, in that its weakest molecule gains 0.5 eV less than a lone one in r²SCAN+rVV10. Any one molecule's loss can relieve that, so a fast loss may only thin the layer."]}}}}, "precursor_on_a_full_layer": {"W(110)": {"cell": "1.48 nm², with 119 atoms in the slab and its layer, 2×2 k-points and a cutoff of 570 eV", "not_searched": ["No further reaction was searched, since in the learned potential the precursor reacts freely with the face itself."], "whole_molecule": {"held_by": "bonding of its Hf to an inhibitor's O, bonding of its Cl to the face's W and bonding of its Hf to an inhibitor's F", "shortest_distances_Å": {"its Cl to the face's W": 2.59, "its Hf to an inhibitor's O": 2.16}, "height_of_its_Hf_above_the_undisturbed_layer's_highest_heavy_atom_Å": -0.3, "bader_charge_of_the_bound_molecule_e": 0.16, "binding_energy_eV": {"r²SCAN+rVV10": -1.26, "rev-vdW-DF2": -0.92, "optB88-vdW": -1.15, "spread": "0.34 eV (27%)"}, "vibrations": "estimated", "desorption": {"log10_prefactor_per_second_at_250_C": 18.3, "log10_rate_constant_per_second": {"r²SCAN+rVV10": [4.0, 6.7, 8.6], "rev-vdW-DF2": [8.1, 10.1, 11.4], "optB88-vdW": [5.4, 7.8, 9.5], "spread": [4.1, 3.4, 2.8]}}}, "other_reactions": [{"equation": "HfCl₄ → its products* (Hf–Cl parted)", "doubts": ["Some of these results are doubtful; see the notes after them."], "r²SCAN+rVV10": {"reaction_energy_eV": -1.86}, "notes_on_the_results": {"doubts": ["No barrier was found.", "At 250 °C its product mostly falls back.", "That nothing hinders its way from the gas is the learned potential's finding alone."]}}]}, "Si₃N₄": {"cell": "1.16 nm², with 121 atoms in the slab and its layer, 1×1 k-points and a cutoff of 570 eV", "whole_molecule": {"held_by": "bonding of its Hf to an inhibitor's O, bonding of its Hf to the face's N and hydrogen bonding of its Cl to the face's H", "shortest_distances_Å": {"its Cl to the face's H": 2.16, "its Hf to the face's N": 2.39, "its Hf to an inhibitor's O": 2.22}, "height_of_its_Hf_above_the_undisturbed_layer's_highest_heavy_atom_Å": -1.8, "bader_charge_of_the_bound_molecule_e": -0.03, "binding_energy_eV": {"r²SCAN+rVV10": -1.09, "rev-vdW-DF2": -0.67, "optB88-vdW": -1.0, "HSE06-D3(BJ)": -1.03, "ωB97M-V": -1.23, "spread": "0.56 eV (51%)"}, "vibrations": "estimated", "desorption": {"log10_prefactor_per_second_at_250_C": 18.8, "log10_rate_constant_per_second": {"r²SCAN+rVV10": [5.8, 8.3, 10.0], "rev-vdW-DF2": [10.8, 12.3, "at once"], "optB88-vdW": [6.8, 9.1, 10.7], "HSE06-D3(BJ)": [6.5, 8.9, 10.5], "ωB97M-V": [4.1, 7.0, 8.9], "spread": [6.7, 5.3, null]}}}, "other_reactions": [{"equation": "[C₂F₃O₂]* + HfCl₄ → Cl* + [C₂F₃O₂]HfCl₃, where the inhibitor's group is in square brackets", "r²SCAN+rVV10": {"reaction_energy_with_the_by_product_in_the_gas_eV": 0.39}}]}}, "precursor_on_a_layer_with_one_molecule_missing": {"W(110)": {"cell": "1.48 nm², with 112 atoms in the slab and its layer, 2×2 k-points and a cutoff of 570 eV", "not_searched": ["No further reaction was searched, since in the learned potential the precursor reacts freely with the face itself."], "whole_molecule": {"held_by": "bonding of its Hf to an inhibitor's O, bonding of its Cl to the face's W and bonding of its Hf to the face's W", "shortest_distances_Å": {"its Hf to an inhibitor's O": 2.27, "its Cl to the face's W": 2.59}, "height_of_its_Hf_above_the_undisturbed_layer's_highest_heavy_atom_Å": -1.1, "bader_charge_of_the_bound_molecule_e": -0.03, "binding_energy_eV": {"r²SCAN+rVV10": -1.57, "rev-vdW-DF2": -1.14, "optB88-vdW": -1.23, "spread": "0.43 eV (27%)"}, "vibrations": "estimated", "desorption": {"log10_prefactor_per_second_at_250_C": 18.3, "log10_rate_constant_per_second": {"r²SCAN+rVV10": [0.4, 3.8, 6.1], "rev-vdW-DF2": [5.4, 7.9, 9.6], "optB88-vdW": [4.3, 7.0, 8.8], "spread": [5.0, 4.1, 3.5]}}}, "fastest_reaction_by_r²SCAN+rVV10_at_250_C": {"equation": "HfCl₄ → its products* (Hf–Cl parted)", "doubts": ["Some of these results are doubtful; see the notes after them."], "sort": "the reaction of a pose as DFT relaxed it", "reaction_energy_eV": {"r²SCAN+rVV10": -2.16, "rev-vdW-DF2": -1.78, "optB88-vdW": -1.89, "spread": "0.38 eV (18%)"}, "vibrations": "estimated", "notes_on_the_results": {"doubts": ["No barrier was found on the path to its product, so its rate is an upper limit.", "That nothing hinders its way from the gas is the learned potential's finding alone."]}}, "other_reactions": [{"equation": "HfCl₄ → HfCl₃* + Cl*", "doubts": ["Some of these results are doubtful; see the notes after them."], "r²SCAN+rVV10": {"reaction_energy_eV": -2.15}, "notes_on_the_results": {"doubts": ["Its saddle wasn't followed down to the reactants and the products."]}}]}, "Si₃N₄": {"cell": "1.16 nm², with 117 atoms in the slab and its layer, 1×1 k-points and a cutoff of 570 eV", "whole_molecule": {"held_by": "bonding of its Hf to an inhibitor's O, bonding of its Hf to the face's N and hydrogen bonding of its Cl to the face's H", "shortest_distances_Å": {"its Cl to the face's H": 2.27, "its Hf to the face's N": 2.55, "its Hf to an inhibitor's O": 2.42}, "height_of_its_Hf_above_the_undisturbed_layer's_highest_heavy_atom_Å": -1.7, "bader_charge_of_the_bound_molecule_e": -0.01, "binding_energy_eV": {"r²SCAN+rVV10": -1.03, "rev-vdW-DF2": -0.78, "optB88-vdW": -1.04, "HSE06-D3(BJ)": -1.05, "ωB97M-V": -1.17, "spread": "0.39 eV (38%)"}, "vibrations": "estimated", "desorption": {"log10_prefactor_per_second_at_250_C": 18.3, "log10_rate_constant_per_second": {"r²SCAN+rVV10": [5.6, 8.0, 9.7], "rev-vdW-DF2": [8.6, 10.5, 11.7], "optB88-vdW": [5.5, 7.9, 9.6], "HSE06-D3(BJ)": [5.3, 7.8, 9.5], "ωB97M-V": [3.9, 6.6, 8.5], "spread": [4.7, 3.9, 3.2]}}}, "fastest_reaction_by_r²SCAN+rVV10_at_250_C": {"equation": "N–H* + HfCl₄ → N–HfCl₃* + HCl", "sort": "exchange of its Cl with the face's N–H", "lengths_at_its_top_Å": {"N–H, parting": 1.39, "Hf–Cl, parting": 3.98, "Hf–N, forming": 2.17}, "reaction_energy_with_the_by_product_in_the_gas_eV": {"r²SCAN+rVV10": 0.05, "rev-vdW-DF2": 0.23, "optB88-vdW": 0.03, "HSE06-D3(BJ)": -0.06, "ωB97M-V": -0.13, "spread": "0.36 eV"}, "desorption_barrier_of_the_by_product_eV": {"r²SCAN+rVV10": 0.4, "rev-vdW-DF2": 0.29, "optB88-vdW": 0.39, "HSE06-D3(BJ)": 0.31, "ωB97M-V": 0.4, "spread": "0.11 eV (28%)"}, "vibrations": "calculated and from the clean face and estimated", "log10_prefactor_per_second_at_250_C": 13.1}, "other_reactions": [{"equation": "[C₂F₃O₂]* + HfCl₄ → Cl* + [C₂F₃O₂]HfCl₃, where the inhibitor's group is in square brackets", "r²SCAN+rVV10": {"reaction_energy_with_the_by_product_in_the_gas_eV": 0.39}}]}}, "comparison": {"about": "These are calculated steps on ideal slabs, and no forecast of whether or where a film grows, even where the methods agree. A rule that we built on such steps called 22 of 50 published cases of selective deposition rightly (44%), where always saying “no selectivity” gets 25. What follows comes from the same states as the rates above. The precursor's uptake is how often an empty site gains it for at least a second. Where the bound molecule stays that long, every collision is assumed to count, less any that a calculated saddle before that state turns back. Otherwise it's the collisions times the chance of its likeliest reaction that leaves its central atom there. It has a range where a product can fall back or carry that atom off, or where the whole molecule, if it ignored its neighbours, would fill most sites but leaves within a second, as the further step that uses that state up takes a second or no time. Where r²SCAN+rVV10 has a by-product leave within that second, its calculated exit is the further step, and gives no range. By our own criterion the inhibitor stays where a lone molecule takes the layer's form within 100 s at 100 Pa, and then can't return to the gas within a second. A form that loses an H to a metal, or an acidic one to a bare metallic nitride's N or a metal's adsorbed O (whose hop to the metal is assumed), stays instead unless it's over 0.2 eV uphill in free energy, with that H adsorbed or gone as H₂ at 0.1 Pa, and always where we lack the H's energy. The layer is then taken to be complete, unless heat removes one of its molecules, or takes one over the top of a scission on a metal (other than a β hydrogen's), within a second, which may only thin it, and the precursor then has no rate. Nor has it where a form that wouldn't last crosses such a top, or loses one of two fragments other than H, sooner than it returns to the gas. Otherwise, where no form stays the surface is taken to be clean, though a few molecules may still break there, and where only another form does, whose layer wasn't calculated, the precursor has no rate. A layer is full by our own cut-off on what a further molecule gains, and a missing molecule's site is as it was before the inhibitor came. Further bonds, cross-links and reactions of a molecule's leftover ligands are left out, and only a few sorts of loss were searched. A form that has given off a by-product is assumed not to return, though on a hydroxylated oxide it might, by taking a neighbouring OH's proton.", "the_inhibitor's_fate": {"W(110)": {"note": "These leave out a possible way of decomposing, which wasn't searched.", "r²SCAN+rVV10": ["stays as fragments", "stays as fragments", "stays as fragments"], "rev-vdW-DF2": ["stays as fragments", "stays as fragments", "stays as fragments"], "optB88-vdW": ["stays as fragments", "stays as fragments", "stays as fragments"]}, "Si₃N₄": {"r²SCAN+rVV10": ["stays", "stays", "stays"], "rev-vdW-DF2": ["stays", "stays", "stays"], "optB88-vdW": ["stays", "stays", "stays"], "HSE06-D3(BJ)": ["stays", "stays", "stays"], "ωB97M-V": ["stays", "stays", "stays"]}}, "log10_of_the_precursor's_uptake_on_W(110)_over_that_on_Si₃N₄": {"without the inhibitor": {"r²SCAN+rVV10": [0.0, 0.0, 0.0], "rev-vdW-DF2": [0.0, 0.0, 0.0], "optB88-vdW": [0.0, 0.0, 0.0], "spread": [0.0, 0.0, 0.0]}}, "at_250_C": {"the inhibitor": "By r²SCAN+rVV10, on W(110) the inhibitor stays as fragments, and on Si₃N₄ it stays. On W(110) H₂O removes a better-held molecule of the layer in about 10^1 s (C₂F₃O* + H₂O → C₂HF₃O + OH*, +0.9 eV), which may only thin it, as it's crowded. What that leaves can differ from the calculated gap. On W(110) the layer is of what a lone molecule went on to become (CF₃COOH → C₂OF₃* + O* + ½ H₂) after scission of its O–H bond, which might not happen in a crowd. On W(110) one more molecule would still lower the free energy, by about 1.7 eV, so a real layer is probably denser, and may block better. On W(110) the layer may decompose far sooner than calculated, by a scission that wasn't searched. On Si₃N₄ H₂O removes a better-held molecule of the layer in very roughly 10^0 s (C₂F₃O₂* + H₂O → CF₃COOH + OH*, +0.0 eV), which may only thin it, as it's crowded. What that leaves can differ from the calculated gap. On Si₃N₄ one more molecule would still lower the free energy, by about 0.4 eV, so a real layer may be denser, and may block better.", "without the inhibitor": "By r²SCAN+rVV10, on W(110) the precursor binds by 3.1 eV and stays, and is assumed to be taken up at every collision, which is an upper limit, as any barrier on its way in is left out. On Si₃N₄ the precursor binds by 2.1 eV and stays, and is assumed to be taken up at every collision, which is an upper limit, as any barrier on its way in is left out. Its calculated uptake is within tenfold on the two by all 3 methods. It's over 1 s⁻¹ on both by all 3 methods."}}}